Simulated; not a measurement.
{"formula": "C16H12FeN8", "space_group": "C2/c", "property": "refractive index and optical absorption", "method": {"name": "r²SCAN+rVV10 by independent particles, moved to HSE06's gap, without excitons, local fields, phonons or spin–orbit coupling", "program": "dft"}, "notes": ["Local fields would lower the index and the absorption most for light polarised perpendicular to its chains.", "The onsets share the error of HSE06's gap. In our tests on eight compounds of Cr, Fe, Co or Ni without moments, HSE06's gap was always wider than the measured one, by 0.5 to 2.3 eV, about as much as it lay above plain r²SCAN's.", "Coordinates of k are in the reciprocal axes of the conventional cell.", "The remaining notes are on the crystal's structure and ground state.", "The gap in r²SCAN+rVV10 is typically 20 to 30% too narrow, by our tests."], "caution": "Some of these results are doubtful; see the notes after them.", "values": {"refractive_index_at_long_wavelengths": 1.82, "electronic_permittivity": 3.32, "refractive_index_at_589_nm": 1.88, "refractive_index_at_589_nm_by_polarisation": {"at 14° from c": 1.8, "along b": 1.87, "at 47° from a": 1.97}, "birefringence_at_long_wavelengths": 0.146, "birefringence_at_589_nm": 0.173, "abbe_number": 17, "onset_of_direct_absorption_at_1_per_μm_eV": 3.39, "onset_above_band_gap_eV": 0.0, "onset_of_direct_absorption_at_10_per_μm_eV": 3.69, "direct_absorption_at_589_nm_per_μm": 0, "efficiency_of_an_ideal_solar_cell_0.5_μm_thick_by_direct_absorption_percent": 1.8}, "structure": {"cell": {"a": 15.967, "b": 9.352, "c": 12.361, "beta": 123.12}, "sites": [["Fe", "4c", 0.25, 0.25, 0], ["C", "8f", 0.0442, 0.172, 0.9427], ["C", "8f", 0.0549, 0.1531, 0.2697], ["C", "8f", 0.1101, 0.2885, 0.3345], ["C", "8f", 0.1062, 0.3516, 0.4338], ["C", "8f", 0.1166, 0.1682, 0.7169], ["C", "8f", 0.1523, 0.4817, 0.4841], ["C", "8f", 0.1657, 0.3597, 0.2952], ["C", "8f", 0.2098, 0.4899, 0.3497], ["N", "8f", 0.047, 0.135, 0.5991], ["N", "8f", 0.1274, 0.2044, 0.9871], ["N", "8f", 0.1829, 0.1928, 0.8221], ["N", "8f", 0.2017, 0.4468, 0.9412], ["H", "8f", 0.0584, 0.1345, 0.1849], ["H", "8f", 0.0667, 0.3005, 0.4719], ["H", "8f", 0.0929, 0.0623, 0.3346], ["H", "8f", 0.1486, 0.4662, 0.0595], ["H", "8f", 0.1738, 0.3147, 0.2205], ["H", "8f", 0.2517, 0.4516, 0.8188]], "relaxed_in": "r²SCAN+rVV10", "starting_structure": "a measured one from the Crystallography Open Database"}, "ground_state": {"method": "r²SCAN+rVV10", "program": "dft", "energy_above_hull_meV_per_atom": 237, "magnetic_order": "none"}, "notes_on_the_results": {"notes": ["The shift to HSE06's gap, of 1.30 eV, is probably set by d or f levels. It would then be false for the other transitions, and this spectrum far from the real one.", "Every transition is moved up by 1.30 eV, which makes the least direct gap 3.39 eV, as in HSE06. That is also its band gap, to within 0.02 eV.", "The transition across r²SCAN+rVV10's least direct gap, at a point near k = (0, 0.4, 0), is weak: its Kane energy 2|p|²/m is 0.18 eV, as a mean over polarisations. The first transition at that point whose mean Kane energy is 1 eV or more lies 1.81 eV higher.", "Some polarisation reaches 1 per μm at 3.39 eV, and at 3.95 eV all of them do, a spread of 0.56 eV. The first polarisation lies along b and the last at 23° from c, 90° apart.", "Up to 10 eV, the mean ε₂, smoothed by 0.1 eV, has 6 peaks, of which the lowest in energy and the most prominent are 2.2 at 3.8 eV, 4.4 at 6.2 eV, 4.4 at 6.6 eV and 4.3 at 7.7 eV.", "If this gap lies between the filled and the empty d levels of Fe, HSE06 may overstate it, since in pyrite it sets such levels over 1 eV farther apart than GW does (Zhang and Jiang, 2021, Front. Chem. 9, 747972). The onsets would then be too high, and the index too low.", "The remaining notes are on the crystal's structure and ground state.", "Its volume ends 11% smaller than in the measured structure from which it began. The calculation leaves out thermal and zero-point expansion.", "An atom of Fe has a shortest bond of 1.92 Å, against 2.15 in the starting structure. So it may have ended in a lower spin state than the real crystal's, and then the structure, moments and gap aren't the real one's."], "on_the_method": {"known_error": "In our test on pyrite, in which so large a shift was set by d levels, this method put the edge of absorption over 1 eV too high."}}, "run_times": {"this_property": ["HSE06 single point with band energies (74 atoms, 16 k-points, bands at 6 k-points): 38 s on 32 vCPUs (AMD EPYC).", "r²SCAN+rVV10 single point with independent-particle optics (74 atoms, 24 k-points, 12-point k-mesh for the optics, 325 bands, k·p interpolation between the k-points): 55 s on 16 vCPUs (AMD EPYC).", "r²SCAN+rVV10 single point with independent-particle optics (74 atoms, 24 k-points, 1 k-point for the optics, 107 empty bands): 44 s on 16 vCPUs (AMD EPYC).", "Together these used 47 vCPU-minutes."]}}